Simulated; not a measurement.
{"formula": "Mn2ZnC", "space_group": "R3m", "property": "orbital make-up of the electronic states", "method": {"name": "r²SCAN, with Löwdin's projections of the states", "program": "our DFT code", "known_error": "In our tests on 61 crystals, our DFT code and VASP agreed within 0.05 eV on a centre and 1 point on a share nine times in ten, but another choice of orbitals often changes a share by 10 to 60% of itself, and typically moves a centre by 0.1 eV, or by 0.3 for an early metal's d and 0.7 for a metal's p."}, "notes": ["Our DFT code projects the states on free atoms' orbitals, made orthogonal by Löwdin's method, and our own script averages over energy, so counts and shares are approximate.", "A shell's centre is the mean energy of the middle 80% of its filled states, over all its element's atoms, and its marks are the means around their 10% and 90% points. Its count includes its share of the bonds, so a formally empty shell has one too.", "In our tests against measurement (in arXiv:1505.05245 and arXiv:2007.11150), r²SCAN put the d states of Zn and Cd 1.6 to 3.2 eV too high.", "Energies are from the Fermi level, and states are counted down to −12 eV, or −17 for Zn 3d and C 2p. A shell may have gaps between its marks, so its centre is a mean and needn't be a level. Weight in a distant band can pull a mark far out, and the centre too.", "Densities of states are of both spins, and are converged to about 5%, except beside narrow peaks and in dips. Those at the Fermi level are averaged over about 0.1 eV, so beside a steep edge they take in its tail.", "The rest of the states lies in shells that aren't named, such as most elements' outer s, or in no orbital, as between the atoms. Most metals' empty p shells aren't projected on, so their neighbours' counts and shares take in part of that weight.", "The remaining notes are on the crystal's structure and ground state.", "r²SCAN can give a metal moments that are too large, or that the real one lacks, and can choose the wrong order."], "caution": "The crystal's structure or ground state is in some doubt; see the notes after the results.", "values": {"filled_shells": {"Mn 3d": {"electrons_per_atom": 5.7, "centre_eV": -2.75, "lower_mark_eV": -5.6, "upper_mark_eV": -0.9}, "Zn 3d": {"electrons_per_atom": 10.0, "centre_eV": -7.26, "lower_mark_eV": -7.6, "upper_mark_eV": -6.9}, "C 2p": {"electrons_per_atom": 3.4, "centre_eV": -5.25, "lower_mark_eV": -7.1, "upper_mark_eV": -2.9}}, "states_at_the_fermi_level_per_eV_per_atom": 0.32, "mean_states_per_eV_per_atom_in_ranges_from_the_fermi_level": {"−1.5 to 0 eV": 0.53, "−0.3 to 0 eV": 0.5, "0 to 0.3 eV": 0.29, "0 to 1.5 eV": 0.52}, "shares_at_the_fermi_level_percent": {"Mn 3d": 67, "C 2p": 7, "Zn 3d": 1, "the rest": 25}, "states_at_the_fermi_level_per_eV_per_atom_of_its_element": {"Mn 3d": 0.42, "Zn 3d": 0.01, "C 2p": 0.083}}, "structure": {"cell": {"a": 2.862, "c": 19.278}, "sites": [["Mn", "3a", 0, 0, 0], ["Mn", "3a", 0, 0, 0.2215], ["Zn", "3a", 0, 0, 0.444], ["C", "3a", 0, 0, 0.6108]], "relaxed_in": "r²SCAN", "starting_structure": "a calculated one from the Alexandria database"}, "ground_state": {"method": "r²SCAN", "program": "our DFT code", "energy_above_hull_meV_per_atom": 43, "magnetic_order": "antiferromagnetic", "kind_of_order_is_decided_in_this_method": false}, "notes_on_the_results": {"notes": ["Within 1.5 eV of the Fermi level the density of states, per eV and atom and averaged over about 0.1 eV, is highest (0.93) at the lower end of that range. Within 1.5 eV of the Fermi level it is lowest (0.27) at +0.10 eV.", "The remaining notes are on the crystal's structure and ground state.", "Another structure of this formula, one from OQMD in space group P6_3/mmc, lies 23 meV per atom below the crystal.", "The magnetic order is undecided, since the lowest states are too close to rank with confidence."]}, "run_times": {"this_property": ["Our DFT code, r²SCAN single point with density of states (8 atoms, 14×14×14 k-mesh, 26×26×26 k-mesh for the density of states, spin-polarised): 2.5 min on 16 vCPUs (Intel Xeon)."]}}